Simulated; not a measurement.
{"formula": "La3Y2Ga3O12", "space_group": "Ia-3d", "property": "spin–orbit splittings at the band edges", "method": {"name": "r²SCAN with spin–orbit coupling", "program": "dft", "known_error": "In our tests on 11 semiconductors with no atom heavier than tellurium, r²SCAN's split-off energies were typically 5% under the measured ones (in Carrier and Wei, arXiv:cond-mat/0403409), while its gaps are usually too narrow, and its spin splittings have had only one test against measurement (Sakano et al., arXiv:1205.3005)."}, "notes": ["The bands, and so the gap, were made self-consistent with spin–orbit coupling, with no atom moved.", "The crystal has an inversion, which with time reversal keeps every level twofold, so no band's spins are split.", "The remaining notes are on the crystal's structure and ground state.", "The gap in r²SCAN is typically 20 to 30% too narrow, by our tests."], "values": {"r²SCAN_gap_without_the_coupling_eV": 3.74, "r²SCAN_gap_with_the_coupling_eV": 3.73, "valence_top_at": "Γ", "conduction_bottom_at": "Γ", "valence_spin_splitting_meV": 0, "valence_spin_splitting_coefficient_α_eV_Å": 0, "conduction_spin_splitting_meV": 0, "conduction_spin_splitting_coefficient_α_eV_Å": 0}, "structure": {"cell": {"a": 13.125}, "sites": [["La", "24c", 0.125, 0, 0.25], ["Y", "16a", 0, 0, 0], ["Ga", "24d", 0.375, 0, 0.25], ["O", "96h", 0.0322, 0.057, 0.6583]], "relaxed_in": "r²SCAN", "starting_structure": "a guess, made by putting other elements into another crystal's structure, and relaxing or resizing it with learned potentials"}, "ground_state": {"method": "r²SCAN", "program": "dft", "energy_above_hull_meV_per_atom": 0, "magnetic_order": "none"}, "notes_on_the_results": {"notes": ["Without the coupling, the valence edge at Γ is a threefold level. With it, the second pair of levels there lies under 1 meV lower than the first, and the third 9.8 meV lower. The closest fit to one threefold level has a split-off energy of 9.8 meV. That doesn't count as a value, since without the coupling another level lies only 30 meV beyond it, and may be among those pairs.", "Without the coupling, the conduction edge isn't a threefold level that lies clear of the other bands, so it gets no split-off energy."]}, "run_times": {"this_property": ["r²SCAN+SOC single point with band energies (80 atoms, 2×2×2 k-mesh, with a search for the band edges over many further k-points): 1.7 min on 16 vCPUs (AMD EPYC)."]}}